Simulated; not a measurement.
{"formula": "Na(NH3)2Br", "space_group": "C2/c", "property": "refractive index and optical absorption", "method": {"name": "r²SCAN+rVV10 by independent particles, moved to HSE06's gap, without excitons, local fields, phonons or spin–orbit coupling", "program": "dft", "known_error": "In our tests on 54 crystals with direct gaps over 1.2 eV, it missed the refractive index measured below the gap by 3% on average, while Abbe numbers were about a quarter too high, and absorption near the edge was often only half the measured."}, "notes": ["Local fields would lower the index and the absorption most for light polarised perpendicular to its chains.", "The onsets rest on HSE06's gap, which is too narrow in such halides, and leave out excitons, which lower a real edge and so take back part of that error. In our tests on five, that gap lay from 1.5 eV under the measured edge of absorption to 0.3 above it.", "The remaining notes are on the crystal's structure and ground state.", "The gap in r²SCAN+rVV10 is typically 20 to 30% too narrow, by our tests."], "structure": {"cell": {"a": 10.961, "b": 7.399, "c": 6.039, "beta": 102.9}, "sites": [["Na", "4e", 0, 0.1888, 0.25], ["N", "8f", 0.1805, 0.3852, 0.3086], ["H", "8f", 0.1384, 0.4935, 0.762], ["H", "8f", 0.2335, 0.4022, 0.468], ["H", "8f", 0.2569, 0.1377, 0.7897], ["Br", "4e", 0, 0.8027, 0.25]], "relaxed_in": "r²SCAN+rVV10", "starting_structure": "a calculated one from the Alexandria database"}, "values": {"refractive_index_at_long_wavelengths": 1.56, "electronic_permittivity": 2.42, "refractive_index_at_589_nm": 1.58, "refractive_index_at_589_nm_by_polarisation": {"nearly perpendicular to the ab plane": 1.56, "at 6° from a": 1.59, "along b": 1.59}, "birefringence_at_long_wavelengths": 0.029, "birefringence_at_589_nm": 0.033, "abbe_number": 40, "onset_of_direct_absorption_at_1_per_μm_eV": 5.45, "onset_above_band_gap_eV": 0.16, "onset_of_direct_absorption_at_10_per_μm_eV": 6.1, "direct_absorption_at_589_nm_per_μm": 0, "efficiency_of_an_ideal_solar_cell_0.5_μm_thick_by_direct_absorption_percent": 0.0}, "ground_state": {"method": "r²SCAN+rVV10", "program": "dft", "energy_above_hull_meV_per_atom": 7, "magnetic_order": "none"}, "notes_on_the_results": {"notes": ["Every transition is moved up by 0.79 eV, which makes the least direct gap 5.42 eV, as in HSE06. The band gap in HSE06 is 5.29 eV, and without phonons nothing is absorbed between the two.", "The transition across r²SCAN+rVV10's least direct gap, at Γ, is allowed: its Kane energy 2|p|²/m is 4.32 eV, as a mean over polarisations. That is summed over the 3 transitions within about 0.03 eV of the lowest. Another strong transition lies only 0.07 eV higher, and isn't counted.", "Some polarisation reaches 1 per μm at 5.43 eV, and at 5.51 eV all of them do, a spread of 0.08 eV. The first polarisation lies along b and the last nearly perpendicular to the ab plane, 90° apart.", "Up to 12 eV, the mean ε₂, smoothed by 0.1 eV, has peaks of 2.7 at 8.8 eV and 2.6 at 11.4 eV."]}, "run_times": {"this_property": ["HSE06 single point with band energies (20 atoms, 3×3×3 k-mesh, bands at 6 k-points): 16 s on 16 vCPUs (Intel Xeon).", "r²SCAN+rVV10 single point with independent-particle optics (20 atoms, 72 k-points, 87 bands, k·p interpolation between the k-points): 58 s on 4 vCPUs (Intel Xeon).", "r²SCAN+rVV10 single point with independent-particle optics (20 atoms, 72 k-points, 1 k-point for the optics, 36 empty bands): 26 s on 4 vCPUs (Intel Xeon).", "Together these used 9.9 vCPU-minutes."]}}